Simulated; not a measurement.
{"formula": "SrMgCuZn2", "space_group": "Imm2", "property": "Bader charges", "method": {"name": "r²SCAN, with Bader's analysis of the density", "program": "our DFT code", "known_error": "In our tests on over 100 crystals, our DFT code's and VASP's mean charges of an element differed by 0.01 e in the median, and by about 0.3 e at most, in perchlorates, where our DFT code's match a calculation with all the electrons."}, "notes": ["Sites are numbered by element in the order of the structure's list, and are given only where an element's atoms differ by 0.05 e or more.", "A Bader charge is not an oxidation state: in a salt it's usually smaller, and in an alloy it also counts how the atoms share the space.", "Our own script averages the atoms' charges, and gives any maximum of the density on a bond between two like atoms of a non-metal or metalloid to those atoms.", "Electrons between the atoms, as in an electride, count as an atom's unless the density has a maximum there."], "values": {"mean_charges_e": {"Sr": 1.34, "Mg": 1.37, "Cu": -1.14, "Zn": -0.78}, "charges_of_unlike_sites_e": {"Zn1": -0.99, "Zn2": -0.58}, "mean_basin_volumes_Å3": {"Sr": 19.7, "Mg": 8.3, "Cu": 25.6, "Zn": 25.5}}, "structure": {"cell": {"a": 4.208, "b": 4.282, "c": 11.62}, "sites": [["Sr", "2a", 0, 0, 0], ["Mg", "2b", 0, 0.5, 0.2441], ["Cu", "2a", 0, 0, 0.6076], ["Zn", "2a", 0, 0, 0.3906], ["Zn", "2b", 0, 0.5, 0.7398]], "relaxed_in": "r²SCAN", "starting_structure": "a calculated one from the Alexandria database"}, "ground_state": {"method": "r²SCAN", "program": "our DFT code", "energy_above_hull_meV_per_atom": 69, "magnetic_order": "none"}, "run_times": {"this_property": ["Our DFT code, r²SCAN single point with Bader charges (5 atoms, 864 k-points): 36 s on 4 vCPUs (AMD EPYC)."]}}